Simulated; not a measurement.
{"material": "amorphous SiO₂/largely crystalline HfO₂ with an oxide layer of 75% Gd and 25% Li", "family": "dipole layers between amorphous silica and largely crystalline hafnia", "design": {"dopant": "Gd", "codopant": "Li", "share": 25}, "added_cations_1e14_per_cm2": {"Gd": 5.44, "Li": 1.81}, "method": "Learned potentials made this structure. NEP89 quenched the two films, and PET-MAD relaxed them, and then, with every mass set to 25 u, melted the middle of the stack at 5000 K, held it at 3200 K for 4.5 ps, cooled it to 1400 K in 9 ps and then to 100 K, and relaxed it. r²SCAN in VASP at 420 eV (PAW, Γ point, dipole correction) then relaxed it for up to 12 steps, towards 0.12 eV/Å. Atoms tagged 0 stayed where the potentials put them, and those tagged 2 moved as one body. A threshold shift is the vacuum step of a blank, which is the same stack with a layer of HfO₂, less this stack's. The learned potential is poor for open 4f shells, so it melted Y in place of Gd, and only the DFT relaxation tells the two apart. There Gd is trivalent, with its 4f electrons held in the core, so their levels are left out of the gap. Our DFT code has no PAW file of Eu, Gd or Yb with 4f in the core, so VASP calculated these cells. The undoped ones are our DFT code's.", "check_against_measurements": "This method missed its check: for six elements, differences between mean shifts were 0.32 V off, where 0.25 was allowed and predicting no change gives 0.44. That supports a large change's direction, and not its size. The other quantities are unchecked. Measured with Gd alone, in other stacks: about −0.35 V from a cap of unknown dose, though +0.11 V without the gate's silicon overlayer (Caraveo-Frescas et al., Applied Physics Letters, 2012). No measured shift was compared for Li.", "limits": "There is no silicon channel, gate metal or fixed charge, and the layer was put at the interface by hand. The potentials have no explicit long-range electrostatics. PET-MAD's energies favour large dipoles more than r²SCAN's do, so it probably exaggerates differences between layers. The slab's free faces can set its gap. The melt's height is fixed by an assumed volume for each oxide, which the added thickness mostly repeats.", "note": "This is one small glass. Its step scatters from glass to glass by 0.6 to 1.2 V, depending on the layer, so only the mean of many is a prediction. A state's shares are of its weight inside VASP's PAW spheres, and another division would give other shares.", "zero_of_the_shifts": "The blank only adds HfO₂ to HfO₂, which should shift nothing, yet its vacuum step lies 0.26 ± 0.05 V from that of the stack with no layer, for an unknown cause. So the zero of these shifts is unsure by about that much, and those from the blank were mostly more negative than the measured ones.", "threshold_shift_of_all_cells_V": {"mean": -0.629, "standard_error": 0.085, "cells": 126, "mean_from_the_stack_with_no_layer": -0.366}, "r2SCAN": {"vacuum_step_hafnia_less_silica_eV": -0.27, "slab_gap_eV": 3.645, "highest_filled_state_shares": {"O": 0.94, "Si": 0.0, "Hf": 0.06, "Gd": 0.01, "Li": 0.0}, "lowest_empty_state_shares": {"O": 0.19, "Si": 0.04, "Hf": 0.07, "Gd": 0.69, "Li": 0.01}, "threshold_shift_V": -1.28, "largest_force_left_eV_per_angstrom": 0.062, "dopants": {"Gd": {"effective_coordination_number": 4.6, "oxygen_bond_angstrom": 2.249, "share_of_its_oxygens_on_Si": 0.59, "share_of_its_oxygens_on_Hf": 0.5}, "Li": {"effective_coordination_number": 3.44, "oxygen_bond_angstrom": 2.057, "share_of_its_oxygens_on_Si": 1.0, "share_of_its_oxygens_on_Hf": 0.0}}, "Si_O_Si_bridges": 41, "oxygens_on_one_Si": 14, "O_O_bonds": 0}, "structure_from_the_learned_potentials": {"cell_angstrom": [10.5, 10.5, 29.0], "elements": "O O Si O O O O O O O Si O O O Si Si O O Si Si O O Si Si O O Si O Si Si O Si Si Si Si Si O Si Si O Si O Si O O O O O Si O O O O O O Si O O O O O O O Si O O Si O O O O O Hf O O Hf O O O O O Hf Hf Hf O Hf O O O O Hf O O O Hf O O Hf Hf O O O O O O O Hf O O O Hf Hf Hf O O O O O O O O Hf O O O Hf Hf Hf O Hf O Hf O O Hf O O O O Hf Hf Hf O O O O O O Gd O Gd Gd Li O Li Gd O O O Gd Gd O", "tags": "010111010010110100001001011111000111000000000101000011110111110111111000211212212211112222212211112211211212211121122121221121121222211211221221111111111111111111", "positions_angstrom": [[8.918, 8.432, 8.45], [2.874, 0.234, 12.314], [9.775, 1.052, 7.216], [8.089, 10.206, 10.039], [8.304, 7.389, 13.394], [5.915, 0.484, 11.243], [4.837, 8.443, 8.048], [3.037, 7.526, 17.836], [6.283, 1.078, 8.664], [0.777, 1.049, 6.629], [7.132, 7.72, 12.375], [5.702, 6.305, 5.619], [1.111, 10.093, 10.346], [4.913, 6.743, 10.077], [7.134, 6.383, 6.492], [2.345, 9.594, 11.302], [3.78, 4.45, 5.364], [2.109, 9.531, 5.504], [1.842, 8.138, 6.345], [5.511, 2.351, 8.018], [1.24, 8.406, 15.92], [2.535, 3.349, 7.318], [4.111, 5.93, 6.015], [7.87, 3.898, 10.417], [6.579, 3.515, 7.795], [9.804, 8.14, 10.934], [0.562, 1.043, 9.984], [4.126, 4.95, 11.875], [1.57, 7.348, 17.084], [8.628, 8.652, 10.021], [4.159, 5.885, 7.639], [8.142, 3.76, 7.517], [2.794, 3.078, 8.887], [9.561, 1.136, 12.684], [2.609, 4.359, 11.584], [8.751, 4.072, 13.178], [8.94, 2.442, 6.917], [2.239, 0.499, 6.202], [9.228, 8.556, 6.859], [8.087, 7.658, 6.09], [5.133, 6.892, 8.482], [8.111, 5.044, 6.492], [3.501, 2.99, 6.054], [4.367, 2.756, 9.087], [4.866, 2.257, 6.544], [10.291, 1.597, 11.31], [2.849, 6.98, 5.696], [6.45, 4.667, 10.524], [3.508, 9.333, 8.377], [3.264, 0.193, 7.483], [6.653, 6.576, 8.034], [2.259, 8.384, 7.914], [7.304, 7.926, 10.743], [1.474, 5.321, 12.111], [2.69, 2.925, 12.342], [6.559, 0.128, 12.762], [0.204, 7.961, 6.402], [2.508, 4.276, 9.929], [7.601, 2.306, 10.588], [6.051, 6.499, 12.458], [6.235, 9.028, 12.828], [8.2, 0.254, 12.649], [8.663, 4.085, 9.028], [7.028, 0.886, 10.09], [3.546, 9.494, 10.02], [8.849, 4.42, 11.585], [5.388, 5.661, 11.236], [1.824, 1.897, 9.438], [9.21, 2.523, 13.456], [9.102, 10.183, 6.607], [2.8, 1.732, 5.271], [9.939, 0.973, 8.836], [10.4, 7.962, 23.302], [5.114, 10.329, 20.098], [1.635, 4.57, 19.983], [6.9, 2.714, 23.304], [8.329, 2.664, 19.272], [1.653, 4.007, 23.676], [3.4, 1.239, 21.915], [10.408, 10.064, 17.979], [10.398, 9.214, 21.718], [3.4, 2.713, 23.302], [5.003, 1.125, 18.323], [0.068, 8.807, 19.678], [8.542, 3.836, 15.894], [8.73, 6.456, 18.202], [8.65, 1.568, 23.729], [3.4, 6.49, 21.917], [6.901, 6.489, 21.916], [8.648, 9.257, 23.676], [8.65, 5.377, 22.204], [8.706, 7.878, 19.677], [10.401, 6.491, 21.913], [1.649, 1.566, 23.727], [1.72, 0.826, 18.043], [5.234, 6.038, 15.939], [3.496, 10.239, 18.01], [10.341, 4.663, 15.863], [3.4, 7.963, 23.304], [5.15, 1.567, 23.728], [1.648, 10.403, 19.966], [0.247, 7.373, 18.115], [10.399, 1.24, 21.916], [9.079, 6.467, 16.197], [5.487, 2.166, 16.708], [5.151, 6.817, 23.728], [5.251, 6.426, 17.999], [6.899, 9.212, 21.72], [10.399, 3.964, 21.722], [3.052, 2.261, 18.496], [6.877, 9.025, 19.519], [8.826, 0.946, 18.34], [6.901, 7.962, 23.303], [1.517, 3.518, 15.225], [9.76, 5.135, 13.879], [5.146, 4.008, 23.677], [8.646, 4.009, 23.678], [5.143, 5.218, 20.038], [6.9, 1.24, 21.917], [5.321, 2.661, 19.615], [8.652, 6.816, 23.729], [5.15, 0.126, 22.204], [5.117, 7.852, 19.507], [3.84, 4.854, 17.869], [3.4, 3.963, 21.719], [3.512, 3.89, 19.576], [6.864, 3.968, 19.637], [1.649, 0.127, 22.201], [0.188, 2.079, 18.613], [5.15, 5.377, 22.204], [5.149, 9.257, 23.677], [8.648, 0.128, 22.204], [6.9, 3.962, 21.721], [10.081, 4.787, 17.91], [3.347, 8.868, 19.594], [1.648, 9.258, 23.675], [6.942, 5.175, 18.03], [8.672, 5.142, 20.065], [3.4, 9.212, 21.719], [10.4, 2.713, 23.304], [10.284, 3.791, 19.572], [1.649, 5.377, 22.204], [1.649, 6.817, 23.729], [8.703, 10.359, 20.066], [5.978, 1.052, 13.876], [1.728, 7.864, 20.158], [1.988, 8.225, 12.015], [7.22, 4.149, 13.696], [0.251, 6.981, 12.439], [0.126, 0.38, 13.629], [7.334, 5.886, 15.084], [1.955, 1.614, 13.976], [3.945, 1.585, 11.621], [8.659, 0.851, 16.313], [5.206, 8.865, 10.827], [3.334, 4.732, 15.844], [6.987, 7.681, 17.837], [1.504, 0.788, 16.036], [6.86, 0.123, 18.241], [10.33, 9.948, 15.692], [7.169, 2.215, 15.373], [1.592, 5.904, 16.285]]}, "structure_after_r2SCAN": {"cell_angstrom": [10.5, 10.5, 29.0], "elements": "O O Si O O O O O O O Si O O O Si Si O O Si Si O O Si Si O O Si O Si Si O Si Si Si Si Si O Si Si O Si O Si O O O O O Si O O O O O O Si O O O O O O O Si O O Si O O O O O Hf O O Hf O O O O O Hf Hf Hf O Hf O O O O Hf O O O Hf O O Hf Hf O O O O O O O Hf O O O Hf Hf Hf O O O O O O O O Hf O O O Hf Hf Hf O Hf O Hf O O Hf O O O O Hf Hf Hf O O O O O O Gd O Gd Gd Li O Li Gd O O O Gd Gd O", "tags": "010111010010110100001001011111000111000000000101000011110111110111111000211212212211112222212211112211211212211121122121221121121222211211221221111111111111111111", "positions_angstrom": [[8.918, 8.432, 8.45], [3.033, 0.275, 12.273], [9.775, 1.052, 7.216], [8.115, 10.252, 10.023], [8.39, 7.426, 13.362], [5.968, 0.515, 11.269], [4.837, 8.443, 8.048], [3.492, 7.651, 17.774], [6.283, 1.078, 8.664], [0.777, 1.049, 6.629], [7.169, 7.793, 12.414], [5.702, 6.305, 5.619], [1.164, 10.146, 10.379], [4.934, 6.771, 10.074], [7.134, 6.383, 6.492], [2.43, 9.651, 11.297], [3.78, 4.45, 5.364], [2.109, 9.531, 5.504], [1.842, 8.138, 6.345], [5.511, 2.351, 8.018], [1.741, 8.504, 15.83], [2.535, 3.349, 7.318], [4.111, 5.93, 6.015], [7.906, 3.94, 10.442], [6.579, 3.515, 7.795], [9.846, 8.21, 10.897], [0.571, 1.067, 9.978], [4.163, 4.997, 11.857], [2.031, 7.452, 17.007], [8.639, 8.697, 10.018], [4.159, 5.885, 7.639], [8.142, 3.76, 7.517], [2.794, 3.078, 8.887], [9.673, 1.201, 12.688], [2.659, 4.414, 11.495], [8.928, 4.17, 13.179], [8.94, 2.442, 6.917], [2.239, 0.499, 6.202], [9.228, 8.556, 6.859], [8.087, 7.658, 6.09], [5.133, 6.892, 8.482], [8.111, 5.044, 6.492], [3.501, 2.99, 6.054], [4.367, 2.756, 9.087], [4.866, 2.257, 6.544], [10.312, 1.664, 11.276], [2.849, 6.98, 5.696], [6.508, 4.74, 10.564], [3.508, 9.333, 8.377], [3.264, 0.193, 7.483], [6.653, 6.576, 8.034], [2.259, 8.384, 7.914], [7.317, 8.008, 10.773], [1.513, 5.367, 12.001], [2.758, 2.945, 12.157], [6.647, 0.224, 12.798], [0.204, 7.961, 6.402], [2.547, 4.346, 9.843], [7.597, 2.353, 10.59], [6.052, 6.604, 12.466], [6.338, 9.125, 12.91], [8.293, 0.351, 12.666], [8.663, 4.085, 9.028], [7.05, 0.925, 10.093], [3.586, 9.527, 10.001], [8.93, 4.456, 11.57], [5.429, 5.73, 11.255], [1.816, 1.922, 9.416], [9.372, 2.608, 13.449], [9.102, 10.183, 6.607], [2.8, 1.732, 5.271], [9.939, 0.973, 8.836], [10.844, 8.098, 23.168], [5.54, 10.489, 19.98], [2.07, 4.698, 19.859], [7.343, 2.85, 23.17], [8.754, 2.845, 19.12], [2.096, 4.143, 23.542], [3.844, 1.375, 21.781], [10.83, 10.211, 17.915], [10.842, 9.349, 21.584], [3.844, 2.848, 23.168], [5.411, 1.278, 18.251], [0.515, 8.942, 19.578], [8.926, 3.974, 15.867], [9.166, 6.62, 18.127], [9.094, 1.704, 23.595], [3.844, 6.626, 21.783], [7.345, 6.625, 21.782], [9.092, 9.393, 23.542], [9.094, 5.512, 22.07], [9.144, 8.044, 19.568], [10.844, 6.627, 21.779], [2.092, 1.702, 23.593], [2.133, 0.966, 17.953], [5.547, 6.237, 15.917], [3.909, 10.398, 17.908], [10.708, 4.819, 15.786], [3.844, 8.099, 23.17], [5.593, 1.702, 23.594], [2.083, 10.536, 19.849], [0.691, 7.529, 18.018], [10.843, 1.376, 21.782], [9.538, 6.65, 16.116], [5.837, 2.384, 16.667], [5.594, 6.952, 23.594], [5.624, 6.591, 17.952], [7.343, 9.348, 21.586], [10.843, 4.1, 21.588], [3.464, 2.403, 18.404], [7.317, 9.189, 19.396], [9.268, 1.112, 18.259], [7.345, 8.098, 23.169], [1.813, 3.652, 15.126], [9.974, 5.228, 13.822], [5.589, 4.143, 23.543], [9.09, 4.145, 23.544], [5.59, 5.374, 19.916], [7.344, 1.376, 21.783], [5.761, 2.827, 19.504], [9.096, 6.952, 23.595], [5.594, 0.262, 22.07], [5.558, 8.03, 19.415], [4.254, 5.008, 17.808], [3.843, 4.099, 21.585], [3.948, 4.017, 19.475], [7.3, 4.137, 19.504], [2.092, 0.263, 22.067], [0.621, 2.228, 18.533], [5.593, 5.513, 22.07], [5.593, 9.393, 23.543], [9.092, 0.264, 22.07], [7.343, 4.098, 21.587], [10.502, 4.949, 17.813], [3.782, 9.025, 19.487], [2.092, 9.393, 23.541], [7.365, 5.351, 17.89], [9.097, 5.303, 19.94], [3.844, 9.347, 21.585], [10.844, 2.849, 23.17], [10.718, 3.946, 19.455], [2.093, 5.513, 22.07], [2.092, 6.952, 23.595], [9.117, 10.517, 19.953], [6.105, 1.21, 13.881], [2.175, 8.016, 20.047], [2.094, 8.278, 12.007], [7.419, 4.263, 13.755], [0.327, 7.06, 12.419], [0.276, 0.441, 13.582], [7.656, 5.992, 15.195], [2.139, 1.71, 13.919], [4.061, 1.634, 11.516], [9.064, 0.975, 16.262], [5.262, 8.952, 10.878], [3.761, 4.795, 15.772], [7.418, 7.835, 17.742], [1.82, 0.882, 15.971], [7.276, 0.296, 18.145], [10.672, 9.938, 15.665], [7.522, 2.31, 15.332], [2.018, 5.994, 16.24]]}, "run_times": ["melt and quench of 2 cells with the learned potential PET-MAD, 64 runs (162 atoms): 2,185 to 7,418 s each on 4 vCPUs (AMD EPYC, Intel Xeon).", "r²SCAN relaxation in VASP, 126 runs (162 atoms): 1,263 to 5,955 s each on 16 vCPUs (AMD EPYC, Intel Xeon).", "HSE06 single point in VASP, 4 runs (162 atoms): 1,555 to 2,656 s each on 16 vCPUs (AMD EPYC)."]}